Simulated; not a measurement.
{"formula": "Sc3Ru3As2P", "space_group": "P-62m", "property": "band gap", "method": {"name": "HSE06, without phonons or spin–orbit coupling", "program": "dft", "known_error": "In our tests HSE06 closed several narrow gaps, of up to 0.3 eV, and an optical one of 0.75 eV. A zero can also be false where the real crystal has a lower symmetry."}, "structure": {"cell": {"a": 6.687, "c": 3.64}, "sites": [["Sc", "3f", 0.4023, 0, 0], ["Ru", "3g", 0.7631, 0, 0.5], ["As", "2d", "1/3", "2/3", 0.5], ["P", "1a", 0, 0, 0]], "relaxed_in": "r²SCAN", "starting_structure": "a calculated one from the Open Quantum Materials Database"}, "values": {"band_gap_eV": 0.0}, "ground_state": {"method": "r²SCAN", "program": "dft", "energy_above_hull_meV_per_atom": 0, "band_gap_eV": 0.0, "magnetic_order": "none"}, "run_times": {"this_property": ["HSE06 single point with band energies (9 atoms, 128 k-points, bands at 8 k-points): 2.6 min on 16 vCPUs (AMD EPYC)."]}}